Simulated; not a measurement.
{"formula": "LaSc2Ga3", "space_group": "P4/mmm", "property": "electric field gradients and quadrupole couplings", "method": {"name": "r²SCAN", "program": "dft", "known_error": "In our tests on 74 crystals, 83 quadrupole couplings of various elements lay typically 10% from the measured ones, and within 25% four times in five, though small ones can be far off."}, "notes": ["The gradients are for atoms at rest. Vzz is the tensor's principal value of largest size. A coupling is the size of eQVzz/h, for the isotope's tabulated quadrupole moment Q (Stone, IAEA, INDC(NDS)-0833, 2021). A site's number counts its element's sites in the structure's order."], "caution": "Some of these results are doubtful; see the notes after them.", "structure": {"cell": {"a": 3.473, "c": 10.503}, "sites": [["La", "1a", 0, 0, 0], ["Sc", "2g", 0, 0, 0.3481], ["Ga", "1d", 0.5, 0.5, 0.5], ["Ga", "2h", 0.5, 0.5, 0.2024]], "relaxed_in": "r²SCAN", "starting_structure": "a calculated one from the Alexandria database"}, "values": {"sites": {"La": {"Vzz_1e21_V_per_m2": -10.3, "asymmetry": 0.0, "isotope": "139La", "quadrupole_coupling_size_MHz": 51.4, "highest_NQR_line_MHz": 11.0}, "Sc": {"Vzz_1e21_V_per_m2": 0.5, "asymmetry": 0.0, "isotope": "45Sc", "quadrupole_coupling_size_MHz": 2.69, "highest_NQR_line_MHz": 0.575}, "Ga1": {"Vzz_1e21_V_per_m2": 1.43, "asymmetry": 0.0, "Vzz_axis": "along c (towards a neighbouring Ga)", "isotope": "69Ga", "quadrupole_coupling_size_MHz": 5.92, "highest_NQR_line_MHz": 2.96}, "Ga2": {"Vzz_1e21_V_per_m2": -1.68, "asymmetry": 0.0, "Vzz_axis": "along c (towards a neighbouring Ga)", "isotope": "69Ga", "quadrupole_coupling_size_MHz": 6.95, "highest_NQR_line_MHz": 3.47}}}, "ground_state": {"method": "r²SCAN", "program": "dft", "energy_above_hull_meV_per_atom": 80, "magnetic_order": "none"}, "notes_on_the_results": {"notes": ["By Löwdin's projections, Ga1's p orbital along the axis of Vzz holds 0.78 electrons, and the two across it 0.85 each on average; Ga2's p orbital along the axis of Vzz holds 0.79 electrons, and the two across it 0.77 each on average. These counts move charge from anions to cations, so they compare only between sites with like neighbours, and to about 0.03 electron. In our tests an imbalance of under 0.2 electron followed the gradient poorly.", "At La and Sc, a coarser mesh of k-points may change the gradient by up to a quarter, or by 0.04 × 10²¹ V/m² where it is small."]}, "run_times": {"this_property": ["r²SCAN single point with electric field gradients (6 atoms, 3,240 k-points): 12 s on 16 vCPUs (AMD EPYC).", "r²SCAN single point with electric field gradients (6 atoms, 1,452 k-points): 20 s on 4 vCPUs (AMD EPYC).", "r²SCAN single point (6 atoms, 726 k-points): 16 s on 4 vCPUs (AMD EPYC).", "Together these used 5.6 vCPU-minutes."]}}